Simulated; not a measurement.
{"formula": "Sc2AuAs", "space_group": "Cmcm", "property": "Mössbauer parameters", "of": {"nucleus": "197Au"}, "method": {"name": "r²SCAN", "program": "dft", "known_error": "Those of linear gold(I) were 11 to 38% too small, and those of square-planar gold(III) up to 1.9 mm/s off, most of all where the measured one is near zero."}, "notes": ["Spin–orbit coupling is left out, which can move the gradients at and beside Au. In our tests it moved some heavy elements' by next to nothing, and Bi's in Bi₂Se₃ by over half.", "The line was fitted to shifts from −1.47 to +2.45 mm/s, so one outside that range may be further off."], "values": {"sites": {"Au": {"isomer_shift_mm_per_s": null, "quadrupole_splitting_mm_per_s": -3.95, "Vzz_1e21_V_per_m2": -36.9, "asymmetry": 0.23, "Vzz_axis": "along b (towards a neighbouring Sc)"}}}, "structure": {"cell": {"a": 3.773, "b": 22.096, "c": 3.957}, "sites": [["Sc", "4c", 0, 0.071, 0.25], ["Sc", "4c", 0, 0.3135, 0.25], ["Au", "4c", 0, 0.4531, 0.25], ["As", "4c", 0, 0.1902, 0.25]], "relaxed_in": "r²SCAN", "starting_structure": "a calculated one from the Alexandria database"}, "ground_state": {"method": "r²SCAN", "program": "dft", "energy_above_hull_meV_per_atom": 63, "magnetic_order": "none"}, "notes_on_the_results": {"notes": ["The parameters are for atoms at rest. Velocities are for the γ ray of 77.3 keV. The splitting has the sign of eQVzz, for the ground level's tabulated quadrupole moment Q of +547 mb (Stone, IAEA, INDC(NDS)-0833, 2021).", "At Au the isomer shift comes out as +6.59 mm/s.", "By Löwdin's projections in the DFT code, Au's d orbitals hold 9.60 electrons, and dxy + dx²−y² − (dxz + dyz)/2 − dz² is −0.02, with z along the axis of Vzz. These counts move charge from anions to cations, so they compare only between sites with like neighbours, and to about 0.03 electron. A positive imbalance makes Vzz more positive, but uneven p orbitals, which aren't counted, often outweigh it.", "The isomer shift is against a source in Pt, from the density at the nucleus by a straight line that is fitted to the measured shifts of 12 sites. It misses those by nearly a fifth of their range, so the shift isn't given as a value."]}, "run_times": {"this_property": ["r²SCAN single point with electric field gradients (8 atoms, 2,700 k-points): 1.7 min on 4 vCPUs (Intel Xeon).", "r²SCAN single point with electric field gradients on a coarser k-mesh as a check (8 atoms, 1,280 k-points): 1.9 min on 4 vCPUs (Intel Xeon).", "r²SCAN single point (8 atoms, 640 k-points): 39 s on 4 vCPUs (AMD EPYC).", "Together these used 17 vCPU-minutes."]}}